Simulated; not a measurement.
{"formula": "Rb2LiSbS4", "space_group": "Fddd", "property": "orbital make-up of the electronic states", "method": {"name": "r²SCAN+rVV10, with Löwdin's projections of the states", "program": "our DFT code", "known_error": "In our tests on 61 crystals, our DFT code and VASP agreed within 0.05 eV on a centre and 1 point on a share nine times in ten, but another choice of orbitals often changes a share by 10 to 60% of itself, and typically moves a centre by 0.1 eV, or by 0.3 for an early metal's d and 0.7 for a metal's p."}, "notes": ["Our DFT code projects the states on free atoms' orbitals, made orthogonal by Löwdin's method, and our own script averages over energy, so counts and shares are approximate.", "A shell's centre is the mean energy of the middle 80% of its filled states, over all its element's atoms, and its marks are the means around their 10% and 90% points. Its count includes its share of the bonds, so a formally empty shell has one too.", "Energies are from the valence-band top, and states are counted down to −17 eV. A shell may have gaps between its marks, so its centre is a mean and needn't be a level. Weight in a distant band can pull a mark far out, and the centre too.", "The shares of the highest filled and the lowest empty state are means over any states that are degenerate with them. Those within 0.3 eV can differ, since a flatter band nearby can outweigh that state.", "The rest of the states lies in shells that aren't named, such as most elements' outer s, or in no orbital, as between the atoms. At the lowest empty state it is so large that the named shells are a poor description. Most metals' empty p shells aren't projected on, so their neighbours' counts and shares take in part of that weight.", "These states are calculated without spin–orbit coupling, which would split Rb 4p and Sb 5p.", "The remaining notes are on the crystal's structure and ground state.", "The gap in r²SCAN+rVV10 is typically 20 to 30% too narrow, by our tests."], "values": {"filled_shells": {"Rb 4p": {"electrons_per_atom": 6.0, "centre_eV": -10.28, "lower_mark_eV": -10.4, "upper_mark_eV": -10.2}, "Sb 5s": {"electrons_per_atom": 1.3, "centre_eV": -10.46, "lower_mark_eV": -13.7, "upper_mark_eV": -7.1}, "Sb 5p": {"electrons_per_atom": 2.6, "centre_eV": null, "lower_mark_eV": null, "upper_mark_eV": -3.3}, "S 3p": {"electrons_per_atom": 4.9, "centre_eV": -1.48, "lower_mark_eV": -4.0, "upper_mark_eV": -0.4}}, "shares_within_0.3_eV_of_the_valence_band_top_percent": {"S 3p": 97, "the rest": 2}, "shares_within_0.3_eV_of_the_conduction_band_bottom_percent": {"S 3p": 56, "Sb 5s": 28, "the rest": 16}, "shares_of_the_highest_filled_state_percent": {"S 3p": 98, "the rest": 2}, "shares_of_the_lowest_empty_state_percent": {"S 3p": 41, "Sb 5s": 17, "the rest": 42}}, "structure": {"origin_choice": 2, "cell": {"a": 5.884, "b": 13.461, "c": 23.767}, "sites": [["Rb", "16g", 0.125, 0.125, 0.3035], ["Li", "8a", 0.125, 0.125, 0.125], ["Sb", "8b", 0.125, 0.125, 0.625], ["S", "32h", 0.1118, 0.2726, 0.8217]], "relaxed_in": "r²SCAN+rVV10", "starting_structure": "a calculated one from the Alexandria database"}, "ground_state": {"method": "r²SCAN+rVV10", "program": "our DFT code", "energy_above_hull_meV_per_atom": 49, "magnetic_order": "none"}, "notes_on_the_results": {"notes": ["Part of Sb 5p lies far down, among the s bands, which pull its lower mark down to −11.8 eV, and can pull its centre too, which comes out at −5.78 eV, so neither is given as a value.", "The highest energy at which Rb 4p holds most of the states is −10.09 eV, and the next band begins 2.65 eV above that."]}, "run_times": {"this_property": ["Our DFT code, r²SCAN+rVV10 single point with density of states (16 atoms, 5×5×5 k-mesh, 11×11×11 k-mesh for the density of states): 84 s on 16 vCPUs (Intel Xeon)."]}}